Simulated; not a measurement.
{"formula": "MgB2C2", "space_group": "Cmce", "property": "point defect", "of": {"defect": "interstitial B"}, "method": {"name": "DD-RSH-CAM supercell at one k-point, with the atoms held where r²SCAN left them after a search in PBEsol, and corrected for its size", "program": "VASP 6.6.1, with our DFT code for the band gap and the permittivities, our DFT code for the step to the valence-band top, and pydefect 0.10.1 for the correction", "known_error": "This sort of defect wasn't checked systematically, but donors' levels deeper than 0.1 eV were 0.4 eV from measured ones on average, and anion vacancies' 0.2 eV. Any check of this hybrid's levels against measurement, here or in the notes, used r²SCAN's step from the supercell's highest filled level to the valence-band top. None was repeated with the hybrid's own step, which is used here. That step is calculated in our DFT code, and is taken to be the same in VASP."}, "notes": ["Each charge's spin was chosen in PBEsol, at a k-point that splits degenerate levels, so a higher one may be the true one. Only its likeliest places were calculated, so a lower one may have been missed. Only the nearest neighbours are listed, so longer bonds may be left out.", "The remaining notes are on the crystal's structure and ground state.", "The gap in r²SCAN is typically 20 to 30% too narrow, by our tests."], "caution": "Some of these results are doubtful; see the notes after them.", "structure": {"cell": {"a": 10.881, "b": 9.429, "c": 7.413}, "sites": [["Mg", "8d", 0.1523, 0, 0], ["Mg", "8f", 0, 0.221, 0.4893], ["B", "8e", 0.25, 0.0941, 0.25], ["B", "8f", 0, 0.0883, 0.2242], ["B", "16g", 0.1278, 0.1592, 0.7448], ["C", "8e", 0.25, 0.4267, 0.25], ["C", "8f", 0, 0.0795, 0.7696], ["C", "16g", 0.1245, 0.1746, 0.2238]], "relaxed_in": "r²SCAN", "starting_structure": "a calculated one from the Materials Project"}, "values": {"host_band_gap_eV": 1.98, "stable_charges": [3, 1, 0, -1, -2], "further_charges_may_be_stable": true, "transition_levels": [{"charges": "+3/+1", "above_valence_band_eV": 0.6, "below_conduction_band_eV": 1.38}, {"charges": "+1/0", "above_valence_band_eV": 1.1, "below_conduction_band_eV": 0.88}, {"charges": "0/-1", "above_valence_band_eV": 1.11, "below_conduction_band_eV": 0.87}, {"charges": "-1/-2", "above_valence_band_eV": 1.71, "below_conduction_band_eV": 0.27}]}, "ground_state": {"method": "r²SCAN", "program": "our DFT code", "energy_above_hull_meV_per_atom": 0, "magnetic_order": "none"}, "notes_on_the_results": {"notes": ["Charges from +3 to −3 were calculated, in a supercell of 120 atoms whose images lie 10.3 Å apart. There, at one mean-value k-point, away from Γ, VASP relaxed about 75 defect structures with PBEsol, and then, with r²SCAN, the best at each charge that the defect held. A relaxation stops, often at its first step in the second functional, once it is predicted to gain under 4 meV more in the first or 8 meV in the second, and that gain is counted. One that runs out of steps may have up to 50 meV left. The size correction (after Kumagai and Oba) uses a static permittivity of 9.4 to 14.5 by axis.", "VASP then ran DD-RSH-CAM on 15 of the defect's structures and on the perfect cell, with the atoms held. Those are the states that were stable in r²SCAN or might become so, and the hybrid hasn't tested any other charge. The valence-band top is the perfect cell's highest level, moved by DD-RSH-CAM's own step from its k-point to the true top, and the gap of 2.0 eV is DD-RSH-CAM's by our DFT code. The step from the perfect cell's highest filled level to the valence-band top is 0.10 eV, by two DD-RSH-CAM runs in our DFT code on r²SCAN's structures: the perfect supercell at its one k-point, and the crystal's own cell on a k-mesh. Having only one k-point shifts that level, usually downwards through the exact exchange, and counting the step from it cancels that error. DD-RSH-CAM's share of exact exchange falls from 100% at short range to 12% at long range, which is the inverse of the crystal's electronic permittivity, and is half way between at 0.4 Å.", "As the Fermi level rises through the gap, the defect's charge goes from +3 to +1, then 0, then −1, then −2. (+3/+1) lies 0.60 eV above the valence-band top and 1.38 eV below the conduction-band bottom. It takes more than one electron at once, but there the charge +2 lies 0.10 eV higher, so near that a negative U isn't shown. (+1/0) lies 1.10 eV above the valence-band top and 0.88 eV below the conduction-band bottom. (0/−1) lies 1.11 eV above the valence-band top and 0.87 eV below the conduction-band bottom. (−1/−2) lies 1.71 eV above the valence-band top and 0.27 eV below the conduction-band bottom.", "At a charge of +3, it has 3 C at 1.60 to 1.75 Å and 1 B at 1.72 Å, and one Mg atom has moved 2.6 Å away from it. At a charge of +1, it has 3 C at 1.83 to 1.90 Å and 3 B at 1.88 to 1.99 Å. At a charge of 0, with one unpaired electron and 38% of the atoms' spin on one B and one C, it has 1 C at 1.49 Å and 1 B at 1.75 Å. At a charge of −1, it has 1 C at 1.52 Å and 1 B at 1.70 Å. At a charge of −2, with one unpaired electron and 49% of the atoms' spin on three B, it has 1 C at 1.54 Å and 3 B at 1.71 to 1.87 Å.", "Where this defect's charge is +3 or +2, an atom has left its site, or a carrier lies some way off, so the defect has no clear centre. The size correction's point charge is then put at whichever of several places, among the defect's parts, makes the correction largest. One point charge describes so extended a defect only roughly, so those energies and their levels are less sure.", "That near the conduction-band bottom, and at so high a charge, (−1/−2) may not lie in the gap at all, given the error of the correction for the cell's size. At charges of +3, +1, −1 and −3, 14 of the structures began with this B exchanged with a nearby Mg. Low-lying results were relaxed at neighbouring charges too. At least one of those runs didn't settle, or rearranged the whole cell, and is left out. The promising ones were relaxed with r²SCAN too, and were to count only where they lay over 0.05 eV below the best other structure. In VASP's runs with r²SCAN, those led to a lower structure than the rest of the search did, by 0.74 eV at +3, 0.32 eV at +2, 0.49 eV at −1, 0.35 eV at −2 and 0.17 eV at −3. At +2, +1, −1, −2 and −3 the hybrid was run both on the best of those structures and on the best other one, and took the lower by its own energies. At +3 and +2 this B has taken the place of one Mg, and lies 0.89 to 1.06 Å from that site. So the defect is there really B on Mg's site, with an interstitial Mg 2.55 to 2.98 Å away. At +3 that Mg has 6 C at 2.22 to 2.46 Å and 6 B at 2.26 to 2.45 Å. At −1, −2 and −3 this B still lies between the sites, and has taken no other element's. No barrier between the forms was calculated, so a higher one may persist, with other levels. Not every stable charge has that form, and a level between two forms holds only in equilibrium, since the atoms have to change places. Once this B has the site of one Mg, and that atom lies about 3.2 Å away or more, the two are taken as separate defects, and aren't counted here. Those may together cost less.", "The charge 0 is stable by only 0.01 eV, which is within this method's error, so it may not be stable at all.", "The search started with this B in the crystal's open spaces, in a bond, and sharing a site with an atom of each element, though the outermost charges may have begun only in the open spaces. Where that left a charge with several likely forms, r²SCAN relaxed each, and chose among them. At +3, +1 and −1 the hybrid was also run on a form or spin that lay a little higher, and took the lower by its own energies. A lower form that none of the starts leads to isn't ruled out."]}, "run_times": {"this_property": ["Our DFT code, r²SCAN DFPT permittivity and Born charges with their ground state (40 atoms, 72 k-points, further k-points of its own for the field's response): 77 s on 16 vCPUs (AMD EPYC).", "Our DFT code, RPA@r²SCAN dielectric matrix at one q-point with its ground state (40 atoms, 2 k-points, 1,586 empty bands, 150 eV screening cutoff): 65 s on 16 vCPUs (AMD EPYC).", "Our DFT code, DD-RSH-CAM single point (40 atoms, 48 k-points): 2.9 min on 16 vCPUs (AMD EPYC).", "Our DFT code, DD-RSH-CAM's screened stand-in single point with band energies (40 atoms, 48 k-points, bands at 3 k-points): 2.8 min on 16 vCPUs (AMD EPYC).", "Our DFT code, r²SCAN single point (40 atoms, 32 k-points): 12 s on 4 vCPUs (AMD EPYC).", "Our DFT code, HSE06 single point with band energies (40 atoms, 48 k-points, bands at 3 k-points): 4.1 min on 16 vCPUs (AMD EPYC).", "Our DFT code, r²SCAN single point with band energies (40 atoms, 48 k-points, bands at 4 k-points): 7 s on 16 vCPUs (AMD EPYC).", "Our DFT code, r²SCAN DFPT Γ-point phonons, permittivity and Born charges with their ground state (40 atoms, 72 k-points, further k-points of its own for the field's response): 3.1 min on 16 vCPUs (AMD EPYC).", "pydefect, finite-size charge corrections, 108 runs: 2 to 5 s each on 4 vCPUs, summing to 6.0 min.", "Our DFT code, DD-RSH-CAM single point of the perfect supercell for the step to the valence-band top (120 atoms, 1 k-point): 48 s on 16 vCPUs (Intel Xeon).", "Our DFT code, DD-RSH-CAM single point with band edges for the step to the valence-band top (40 atoms, 64 k-points): 2.3 min on 16 vCPUs (Intel Xeon).", "Its runs, timed or not, include those on the perfect crystal, and the semilocal search for the defect's structures."]}}